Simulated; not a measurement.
{"formula": "C13H15FO2", "space_group": "P-1", "property": "effective masses", "method": {"name": "r²SCAN+rVV10 without spin–orbit coupling or phonons, as the bare bands' conductivity masses, averaged over each edge's carriers at 300 K", "program": "The DFT code and BoltzTraP2 26.3.1"}, "notes": ["A carrier's mass is the harmonic mean over directions.", "The distance to the next band is the least at one k-point, among the states within 0.1 eV of the edge.", "A density-of-states mass gives the effective density of states at 300 K, and can lie under the conductivity mass where a band isn't parabolic.", "Values are capped at 50 mₑ. A heavier mass is only rough, and the interpolation's noise can make it far too light.", "Coordinates of k are in the reciprocal axes of the conventional cell.", "The remaining notes are on the crystal's structure and ground state.", "In a crystal of molecules, the gap in r²SCAN+rVV10 was typically 35 to 45% narrower than by G₀W₀ in our tests."], "caution": "Some of these results are doubtful; see the notes after them.", "values": {"electron_mass_mₑ": 12, "electron_masses_by_direction_mₑ": {"at 6° from b": 7.0, "at 17° from the normal to the bc plane": 14, "at 21° from [10−1]": 21}, "electron_density_of_states_mass_mₑ": 7.4, "effective_density_of_conduction_states_at_300_K_per_cm3": 5.1e+20, "conduction_bottom_at": "Γ", "distance_to_the_next_conduction_band_eV": 0.04, "hole_mass_mₑ": 24, "hole_masses_by_direction_mₑ": {"along b": 9.7, "at 24° from the normal to the bc plane": "over 50", "at 11° from [10−1]": "over 50"}, "hole_density_of_states_mass_mₑ": 19, "effective_density_of_valence_states_at_300_K_per_cm3": 2e+21, "valence_top_at": "Γ", "distance_to_the_next_valence_band_eV": 0.0}, "structure": {"cell": {"a": 7.396, "b": 7.805, "c": 9.976, "alpha": 108.73, "beta": 93.46, "gamma": 105.71}, "sites": [["C", "2i", 0.0122, 0.1795, 0.2627], ["C", "2i", -0.0044, 0.7127, 0.2134], ["C", "2i", 0.0291, 0.1955, 0.4186], ["C", "2i", 0.0807, 0.7549, 0.9899], ["C", "2i", 0.113, 0.2851, 0.0613], ["C", "2i", 0.126, 0.7508, 0.1257], ["C", "2i", 0.1568, 0.7477, 0.7504], ["C", "2i", 0.1772, 0.2875, 0.2092], ["C", "2i", 0.1955, 0.3259, 0.8386], ["C", "2i", 0.248, 0.325, 0.9744], ["C", "2i", 0.2385, 0.8021, 0.9061], ["C", "2i", 0.2846, 0.8227, 0.6553], ["C", "2i", 0.4989, 0.7488, 0.4983], ["H", "2i", 0.0306, 0.971, 0.8041], ["H", "2i", 0.0456, 0.7185, 0.3195], ["H", "2i", 0.0994, 0.1023, 0.4457], ["H", "2i", 0.1007, 0.3434, 0.4892], ["H", "2i", 0.1076, 0.5923, 0.7], ["H", "2i", 0.2323, 0.4355, 0.2834], ["H", "2i", 0.2964, 0.2288, 0.2058], ["H", "2i", 0.3026, 0.3545, 0.7723], ["H", "2i", 0.3142, 0.9553, 0.9512], ["H", "2i", 0.3424, 0.7297, 0.9186], ["H", "2i", 0.3972, 0.3548, 1.0143], ["H", "2i", 0.3999, 0.9548, 0.7134], ["H", "2i", 0.3946, 0.1174, 0.4347], ["H", "2i", 0.4298, 0.7722, 0.4085], ["H", "2i", 0.4325, 0.3607, 0.5421], ["O", "2i", 0.1659, 0.8656, 0.5602], ["O", "2i", 0.3635, 0.6828, 0.5803], ["F", "2i", 0.3131, 0.7892, 0.1755]], "relaxed_in": "r²SCAN+rVV10", "starting_structure": "a measured one from the Crystallography Open Database"}, "ground_state": {"method": "r²SCAN+rVV10", "program": "dft", "energy_above_hull_meV_per_atom": 184, "magnetic_order": "none"}, "notes_on_the_results": {"notes": ["Holes, whose edge lies at Γ: 9.68 mₑ along b, 76 at 24° from the normal to the bc plane and 120 at 11° from [10−1], with a harmonic mean of 24.1. Their density-of-states mass, with all bands and valleys, is 18.5 mₑ. At the edge's own wavevector, the next band lies 0.06 eV lower. Among the states within 0.1 eV of the edge, that vertical distance falls to zero.", "HSE06 puts the valence top at zone-boundary point k = (0, 0.5, −0.5), so the holes' masses may differ from these.", "A check of the slopes at some points suggests that the interpolation makes the holes about 9% too heavy.", "The remaining notes are on the crystal's structure and ground state.", "Its volume ends 8% smaller than in the measured structure from which it began. The calculation leaves out thermal and zero-point expansion."], "on_the_method": {"known_error": "We have no test on crystals of molecules or on bands as narrow as its electrons' and holes', whose masses depend strongly on the functional, and whose real carriers often hop as small polarons."}}, "run_times": {"this_property": ["r²SCAN+rVV10 single point with band energies, 4 runs (62 atoms, 18 k-points): from 18 s (bands at 61 k-points) to 44 s (bands at 320 k-points) on 16 vCPUs (AMD EPYC), summing to 2.1 min.", "BoltzTraP2, band interpolation and Boltzmann transport (62 atoms, 11 bands, 275 irreducible k-points): 6 s on 4 vCPUs (AMD EPYC).", "Together these used 34 vCPU-minutes."]}}